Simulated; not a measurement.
{"formula": "MgF2", "space_group": "P4_2/mnm", "property": "surface energy and band edges", "of": {"face": "(1 0 0)", "termination": "F, with Mg at 0.91 Å beneath it as cut"}, "method": {"name": "r²SCAN on a slab, with HSE06 for the band edges that are marked so", "program": "dft", "known_error": "In our tests on ten faces, ionisation energies were on average 0.4 eV off in HSE06 and 0.8 in r²SCAN, and up to 1.1 and 1.7 too low (MgO), and seven faces' affinities 0.3 and 0.4 eV off on average, and up to 0.9 and 1.2; the surface energy is untested."}, "notes": ["The band edges are the crystal's own, and leave out the face's states in the gap.", "The cut breaks 14.2 Mg–F (1.98 Å) bonds per nm², for the two new faces together.", "The slab is bare and stoichiometric. A learned potential (PET-OMat) chose its cut and starting positions, from which r²SCAN relaxed it, with its middle held. A reconstruction may have been missed.", "The remaining notes are on the crystal's structure and ground state.", "The gap of a halide in r²SCAN is typically 25 to 35% too narrow, by our tests."], "caution": "Some of these results are doubtful; see the notes after them.", "structure": {"cell": {"a": 4.622, "c": 3.047}, "sites": [["Mg", "2a", 0, 0, 0], ["F", "4f", 0.3029, 0.3029, 0]], "relaxed_in": "r²SCAN", "starting_structure": "a measured one from the Crystallography Open Database", "slab": {"atoms": 30, "thickness_A": 23.1, "surface_cell": {"a": 3.05, "b": 4.62, "gamma": 90.0}}}, "values": {"surface_energy_J_per_m2": 0.88, "ionisation_energy_eV": 10.45, "electron_affinity_eV": 2.38, "ionisation_energy_hse06_eV": 11.59, "electron_affinity_hse06_eV": 2.12, "gap_at_face_eV": 7.6, "filled_surface_states_above_valence_top_eV": 0.47, "tensile_surface_stress_averaged_over_directions_N_per_m": 0.6, "outer_atoms_move_out_from_slab_middle_A": {"F": 0.07}}, "ground_state": {"method": "r²SCAN", "program": "dft", "energy_above_hull_meV_per_atom": 0, "magnetic_order": "none"}, "notes_on_the_results": {"notes": ["The gap is wider than any in our tests, so the band edges may be off by more than in those."]}, "run_times": {"this_property": ["The learned potential PET-OMat, screening and relaxations of candidate slabs, 3 runs (at most 128 atoms): from 21 s (1 face) to 2.7 min (13 faces) on 16 vCPUs, summing to 3.7 min.", "r²SCAN relaxation in a fixed cell, 5 runs (cell with vacuum): from 12 s (30 atoms, 12 k-points, 3 steps) to 41 s (42 atoms, 18 k-points, 4 steps) on 16 vCPUs, summing to 2.3 min.", "r²SCAN relaxation in a fixed cell (18 atoms, 24 k-points, cell with vacuum, 4 steps): 63 s on 4 vCPUs (Intel Xeon).", "r²SCAN single point, 10 runs: from 3 s (6 atoms, 224 k-points) to 41 s (30 atoms, 35 k-points, cell with vacuum) on 4 vCPUs (Intel Xeon), summing to 3.2 min.", "r²SCAN single point, 2 runs (42 atoms, cell with vacuum): 21 s (28 k-points) and 21 s (20 k-points) on 16 vCPUs.", "r²SCAN single point with band energies, 3 runs (cell with vacuum): from 18 s (30 atoms, 35 k-points, bands at 37 k-points) to 45 s (42 atoms, 20 k-points, bands at 28 k-points) on 16 vCPUs (AMD EPYC), summing to 83 s.", "r²SCAN single point with band energies, 2 runs (6 atoms, bands at 1 k-point): 2 s (108 k-points) and 2 s (175 k-points) on 4 vCPUs (Intel Xeon).", "HSE06 single point with band energies (6 atoms, 108 k-points, bands at 2 k-points): 7 s on 16 vCPUs (Intel Xeon).", "HSE06 single point, 3 runs (cell with vacuum): from 47 s (18 atoms, 12 k-points) to 2.9 min (30 atoms, 9 k-points) on 16 vCPUs, summing to 5.4 min.", "Together these used 3.9 vCPU-hours.", "These runs were for 3 cuts of its faces together."]}}